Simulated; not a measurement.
{"formula": "ScCrPd14", "space_group": "P4/mmm", "property": "altermagnetism and spin splitting", "method": {"name": "r²SCAN", "program": "dft", "known_error": "Its classing of a given order agreed with a second analysis for all 137 antiferromagnets in our tests, so it is as sure as the calculated order and structure."}, "notes": ["The remaining notes are on the crystal's structure and ground state.", "r²SCAN puts the magnetic metals Cr, Fe and Co too low in energy beside many of their compounds, so one that has been made can seem unstable, most of all where that element is among its competing phases.", "r²SCAN can give a metal moments that are too large, or that the real one lacks, and can choose the wrong order."], "values": {"is_altermagnet": false, "largest_spin_moment_within_a_sphere_μB": 3.32}, "structure": {"cell": {"a": 5.53, "c": 7.882}, "sites": [["Sc", "1a", 0, 0, 0], ["Cr", "1c", 0.5, 0.5, 0], ["Pd", "1b", 0, 0, 0.5], ["Pd", "1d", 0.5, 0.5, 0.5], ["Pd", "2e", 0, 0.5, 0.5], ["Pd", "2f", 0, 0.5, 0], ["Pd", "8r", 0.2512, 0.2512, 0.2474]], "relaxed_in": "r²SCAN", "starting_structure": "a calculated one from the Alexandria database"}, "ground_state": {"method": "r²SCAN", "program": "dft", "energy_above_hull_meV_per_atom": 15, "magnetic_order": "antiferromagnetic"}, "notes_on_the_results": {"notes": ["In the calculated order, spins are parallel out to 7.82 Å, and opposed in all of the Cr–Cr pairs at 7.88 Å and in all at 9.63 Å. The real crystal's pattern can be another.", "It isn't an altermagnet, since a translation takes one spin's atoms to the other's, which makes the two spins' bands the same at every k-point. None of the orders that were searched is one."]}}